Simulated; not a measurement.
{"formula": "ZnS", "space_group": "P3m1", "property": "vacancy", "of": {"defect": "Zn vacancy", "site": ["Zn", "1a", 0, 0, 0.5001], "charge": 0}, "method": {"name": "r²SCAN supercell, relaxed in a fixed cell", "program": "dft", "known_error": "In 25 pure metals the vacancy's energy was 0.3 eV from the measured one on average and up to 1.1 eV off, and five vacancies other than O's in compounds with a gap were 0.2 to 1.1 eV too low; no alloy or metallic compound was checked, and of magnetic compounds only two oxides, whose O vacancies were 0.3 and 0.9 eV too high."}, "notes": ["It is in a supercell of 196 atoms that repeats every 10.1 Å.", "In the compound the chemical potential of Zn is at most its element's, and wherever it is lower, the vacancy costs less by as much.", "Only the neutral defect was calculated, though in a crystal with a gap a charged one may cost less.", "An element's sites are numbered in the order in which the structure lists them.", "The remaining notes are on the crystal's structure and ground state.", "The gap in r²SCAN is typically 20 to 30% too narrow, by our tests."], "caution": "Some of these results are doubtful; see the notes after them.", "structure": {"cell": {"a": 3.81, "c": 43.599}, "sites": [["Zn", "1a", 0, 0, 0], ["Zn", "1a", 0, 0, 0.1429], ["Zn", "1a", 0, 0, 0.2859], ["Zn", "1a", 0, 0, 0.5001], ["Zn", "1a", 0, 0, 0.7143], ["Zn", "1b", "1/3", "2/3", 0.2144], ["Zn", "1b", "1/3", "2/3", 0.4286], ["Zn", "1b", "1/3", "2/3", 0.5716], ["Zn", "1b", "1/3", "2/3", 0.7857], ["Zn", "1b", "1/3", "2/3", 0.9287], ["Zn", "1c", "2/3", "1/3", 0.0715], ["Zn", "1c", "2/3", "1/3", 0.3573], ["Zn", "1c", "2/3", "1/3", 0.643], ["Zn", "1c", "2/3", "1/3", 0.8572], ["S", "1a", 0, 0, 0.0894], ["S", "1a", 0, 0, 0.2324], ["S", "1a", 0, 0, 0.4465], ["S", "1a", 0, 0, 0.6608], ["S", "1a", 0, 0, 0.9465], ["S", "1b", "1/3", "2/3", 0.1608], ["S", "1b", "1/3", "2/3", 0.3751], ["S", "1b", "1/3", "2/3", 0.5181], ["S", "1b", "1/3", "2/3", 0.7322], ["S", "1b", "1/3", "2/3", 0.8751], ["S", "1c", "2/3", "1/3", 0.0179], ["S", "1c", "2/3", "1/3", 0.3037], ["S", "1c", "2/3", "1/3", 0.5894], ["S", "1c", "2/3", "1/3", 0.8036]], "relaxed_in": "r²SCAN", "starting_structure": "a calculated one from the Materials Project"}, "values": {"formation_energy_with_its_atom_put_in_its_element_eV": 4.66, "the_same_with_no_atom_moved_eV": 4.8, "element_as": "hcp Zn (space group P6_3/mmc)", "change_of_net_moment_muB": null}, "ground_state": {"method": "r²SCAN", "program": "dft", "energy_above_hull_meV_per_atom": 0, "magnetic_order": "none"}, "notes_on_the_results": {"notes": ["Of the sites that DFT relaxed, the cheapest is Zn4.", "Relaxing moves the nearest atoms: 4 S by 0.06 Å inwards on average.", "It has a moment of 1.50 μB. This cell's electrons don't divide between the spins in whole numbers, as a lone defect's would, so its moment is unsure. The crystal's gap in r²SCAN is 2.72 eV, and the vacancy leaves 2.0 empty states about 0.1 eV above the valence band.", "A learned potential (PET-OMat) gave DFT its first guesses, and found no other low minimum by pushing the atoms around this vacancy. Six further starting structures for DFT, on three of the sites, had a new bond between two of the vacancy's anions. Those gave no clearly lower form. Also relaxed: Zn14, at the same energy (its largest move is Zn's 0.08 Å); Zn9, at the same energy (its largest move is Zn's 0.08 Å); Zn6, at the same energy (its largest move is Zn's 0.08 Å); Zn11, at the same energy; Zn7, 0.01 eV higher; Zn13 from its first guess, 0.01 eV higher; Zn5 from its first guess, 0.01 eV higher; Zn12, 0.01 eV higher; Zn1, 0.01 eV higher; Zn8 from its first guess, 0.01 eV higher; Zn2, 0.01 eV higher; Zn3, 0.01 eV higher; and 7 more."]}, "run_times": {"this_property": ["Choice of a supercell: 2 s on 16 vCPUs (Intel Xeon).", "The learned potential PET-OMat, relaxations of a supercell with a vacancy (195 atoms, 14 defect positions): 2.5 min on 16 vCPUs (Intel Xeon).", "r²SCAN relaxation in a fixed cell, 35 runs (4 k-points): from 77 s (195 atoms, 4 steps) to 4.8 min (195 atoms, 7 steps) on 16 vCPUs (Intel Xeon), summing to 1.7 h.", "r²SCAN single point, 71 runs: from 20 s (28 atoms, 28 k-points) to 19 min (195 atoms, 9 k-points, spin-polarised) on 16 vCPUs (Intel Xeon), summing to 5.7 h.", "Together these used 119 vCPU-hours.", "Its runs, timed or not, include those on the perfect crystal, but not any shared ones behind its element's energy."]}}